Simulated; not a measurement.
{"formula": "NaAgSiF6", "space_group": "P312", "property": "effective masses", "method": {"name": "r²SCAN without spin–orbit coupling or phonons, as the bare bands' conductivity masses, averaged over each edge's carriers at 300 K", "program": "The DFT code and BoltzTraP2 26.3.1", "known_error": "We have no test on bands as narrow as its holes', whose masses depend strongly on the functional, and whose real carriers often hop as small polarons, while in our tests the electrons' masses of 12 semiconductors were 8% off HSE06's."}, "notes": ["A carrier's mass is the harmonic mean over directions.", "The distance to the next band is the least at one k-point, among the states within 0.1 eV of the edge.", "Spin–orbit coupling splits a degenerate valence top, and can make the holes' density-of-states mass lighter.", "The remaining notes are on the crystal's structure and ground state.", "r²SCAN puts Cu's and Ag's filled d levels too high, so such a compound's gap is typically 1 to 2 eV too narrow, and can close."], "structure": {"cell": {"a": 5.586, "c": 4.538}, "sites": [["Na", "1a", 0, 0, 0], ["Ag", "1d", "1/3", "2/3", 0.5], ["Si", "1f", "2/3", "1/3", 0.5], ["F", "6l", 0.4122, 0.0903, 0.7161]], "relaxed_in": "r²SCAN", "starting_structure": "a calculated one from the Alexandria database"}, "values": {"electron_mass_mₑ": 0.66, "electron_masses_by_direction_mₑ": {"in the ab plane": 0.62, "along c": 0.76}, "electron_density_of_states_mass_mₑ": 0.65, "effective_density_of_conduction_states_at_300_K_per_cm3": 1.3e+19, "conduction_bottom_at": "Γ", "distance_to_the_next_conduction_band_eV": "over 5", "hole_mass_mₑ": 22, "hole_masses_by_direction_mₑ": {"in the ab plane": 17, "along c": 49}, "hole_density_of_states_mass_mₑ": 27, "effective_density_of_valence_states_at_300_K_per_cm3": 3.4e+21, "valence_top_at": "A", "distance_to_the_next_valence_band_eV": 0.0}, "ground_state": {"method": "r²SCAN", "program": "dft", "energy_above_hull_meV_per_atom": 55, "magnetic_order": "none"}, "notes_on_the_results": {"notes": ["Electrons, whose edge lies at Γ: 0.62 mₑ in the ab plane and 0.76 along c, with a harmonic mean of 0.66. Their density-of-states mass, with all bands and valleys, is 0.65 mₑ. At the edge's own wavevector, the next band lies 5.50 eV higher. Among the states within 0.1 eV of the edge, that vertical distance falls to about 5.13 eV.", "Two bands meet at the valence top, to within 5 meV."]}, "run_times": {"this_property": ["r²SCAN single point with band energies, 3 runs (9 atoms, 80 k-points): from 11 s (bands at 58 k-points) to 14 s (bands at 100 k-points) on 4 vCPUs (Intel Xeon), summing to 37 s.", "r²SCAN single point with band energies, 2 runs (9 atoms, 80 k-points, bands at 320 k-points): 10 to 12 s each on 16 vCPUs (Intel Xeon).", "BoltzTraP2, band interpolation and Boltzmann transport (9 atoms, 3 bands, 188 irreducible k-points): 7 s on 4 vCPUs (AMD EPYC).", "Together these used 8.8 vCPU-minutes."]}}